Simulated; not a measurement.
{"formula": "TlAgScCl6", "space_group": "C2", "property": "orbital make-up of the electronic states", "method": {"name": "r²SCAN+rVV10, with Löwdin's projections of the states", "program": "our DFT code", "known_error": "In our tests on 61 crystals, our DFT code and VASP agreed within 0.05 eV on a centre and 1 point on a share nine times in ten, but another choice of orbitals often changes a share by 10 to 60% of itself, and typically moves a centre by 0.1 eV, or by 0.3 for an early metal's d and 0.7 for a metal's p."}, "notes": ["Our DFT code projects the states on free atoms' orbitals, made orthogonal by Löwdin's method, and our own script averages over energy, so counts and shares are approximate.", "A shell's centre is the mean energy of the middle 80% of its filled states, over all its element's atoms, and its marks are the means around their 10% and 90% points. Its count includes its share of the bonds, so a formally empty shell has one too.", "Energies are from the valence-band top, and states are counted down to −12 eV, or −17 for Tl 6s, Tl 6p, Sc 3d and Cl 3p. A shell may have gaps between its marks, so its centre is a mean and needn't be a level. Weight in a distant band can pull a mark far out, and the centre too.", "The shares of the highest filled and the lowest empty state are means over any states that are degenerate with them. Those within 0.3 eV can differ, since a flatter band nearby can outweigh that state.", "The rest of the states lies in shells that aren't named, such as most elements' outer s, or in no orbital, as between the atoms. Most metals' empty p shells aren't projected on, so their neighbours' counts and shares take in part of that weight.", "The d shell of Sc is wide enough to take in part of the neighbours' states, so its weight in the filled states can be too high.", "These states are calculated without spin–orbit coupling, which would split Tl 6p.", "The remaining notes are on the crystal's structure and ground state.", "Without a U, the gap in r²SCAN+rVV10 of a compound with moments on an open d shell can be several times too narrow.", "r²SCAN+rVV10 can choose the wrong magnetic order, or give one to a crystal that really has none."], "values": {"filled_shells": {"Tl 6s": {"electrons_per_atom": 1.9, "centre_eV": -2.93, "lower_mark_eV": -4.9, "upper_mark_eV": -0.3}, "Tl 6p": {"electrons_per_atom": 0.7, "centre_eV": null, "lower_mark_eV": null, "upper_mark_eV": -1.5}, "Ag 4d": {"electrons_per_atom": 9.5, "centre_eV": -3.11, "lower_mark_eV": -4.6, "upper_mark_eV": -1.1}, "Sc 3d": {"electrons_per_atom": 1.5, "centre_eV": null, "lower_mark_eV": null, "upper_mark_eV": -1.4}, "Cl 3p": {"electrons_per_atom": 5.4, "centre_eV": -2.29, "lower_mark_eV": -4.1, "upper_mark_eV": -0.9}}, "shares_within_0.3_eV_of_the_valence_band_top_percent": {"Cl 3p": 64, "Ag 4d": 19, "Tl 6s": 13, "Sc 3d": 1, "Tl 6p": 1, "the rest": 2}, "shares_within_0.3_eV_of_the_conduction_band_bottom_percent": {"Cl 3p": 59, "Ag 4d": 33, "Tl 6s": 4, "Tl 6p": 1, "Sc 3d": 1, "the rest": 2}, "shares_of_the_highest_filled_state_percent": {"Cl 3p": 64, "Ag 4d": 19, "Tl 6s": 14, "Sc 3d": 1, "Tl 6p": 1, "the rest": 1}, "shares_of_the_lowest_empty_state_percent": {"Cl 3p": 57, "Ag 4d": 35, "Tl 6s": 4, "Sc 3d": 1, "Tl 6p": 1, "the rest": 2}}, "structure": {"cell": {"a": 6.924, "b": 11.032, "c": 6.635, "beta": 94.51}, "sites": [["Tl", "2a", 0, 0, 0], ["Ag", "2b", 0, 0.3217, 0.5], ["Sc", "2b", 0, 0.6652, 0.5], ["Cl", "4c", 0.1228, 0.4882, 0.7231], ["Cl", "4c", 0.1681, 0.7993, 0.7431], ["Cl", "4c", 0.2002, 0.1665, 0.6932]], "relaxed_in": "r²SCAN+rVV10", "starting_structure": "a calculated one from the Alexandria database"}, "ground_state": {"method": "r²SCAN+rVV10", "program": "our DFT code", "energy_above_hull_meV_per_atom": 64, "magnetic_order": "antiferromagnetic"}, "notes_on_the_results": {"notes": ["Part of Tl 6p lies far down, among the s bands, which pull its lower mark down to −14.7 eV, and can pull its centre too, which comes out at −5.56 eV, so neither is given as a value.", "Part of Sc 3d lies far down, among the s bands, which pull its lower mark down to −11.5 eV, and can pull its centre too, which comes out at −3.25 eV, so neither is given as a value."]}, "run_times": {"this_property": ["Our DFT code, r²SCAN+rVV10 single point with density of states (18 atoms, 75 k-points, 500-point k-mesh for the density of states, spin-polarised): 4.8 min on 16 vCPUs (Intel Xeon)."]}}